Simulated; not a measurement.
{"formula": "La2ScCo9", "space_group": "R-3m", "property": "band gap", "method": {"name": "HSE06, without phonons or spin–orbit coupling", "program": "dft", "known_error": "In our tests HSE06 closed several narrow gaps, of up to 0.3 eV, and an optical one of 0.75 eV. A zero can also be false where the real crystal has a lower symmetry."}, "notes": ["The remaining notes are on the crystal's structure and ground state.", "r²SCAN puts the magnetic metals Cr, Fe and Co too low in energy beside many of their compounds, so one that has been made can seem unstable, most of all where that element is among its competing phases.", "r²SCAN can give a metal moments that are too large, or that the real one lacks, and can choose the wrong order."], "structure": {"cell": {"a": 5.016, "c": 24.782}, "sites": [["La", "6c", 0, 0, 0.1419], ["Sc", "3a", 0, 0, 0], ["Co", "3b", 0, 0, 0.5], ["Co", "6c", 0, 0, 0.3272], ["Co", "18h", 0.1574, 0.8426, 0.4093]], "relaxed_in": "r²SCAN", "starting_structure": "a calculated one from the Alexandria database"}, "values": {"band_gap_eV": 0.0}, "ground_state": {"method": "r²SCAN", "program": "dft", "energy_above_hull_meV_per_atom": 115, "band_gap_eV": 0.0, "magnetic_order": "ferromagnetic"}, "notes_on_the_results": {"notes": ["Neither spin has a gap at the Fermi level in HSE06."]}, "run_times": {"this_property": ["HSE06 single point with band energies (12 atoms, 108 k-points, bands at 9 k-points, spin-polarised): 5.0 min on 16 vCPUs (Intel Xeon).", "HSE06 single point (12 atoms, 108 k-points, spin-polarised): 1.9 min on 16 vCPUs (AMD EPYC).", "Together these used 1.8 vCPU-hours."]}}